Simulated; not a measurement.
{"formula": "Li2AgLaBr6", "space_group": "R3", "property": "orbital make-up of the electronic states", "method": {"name": "r²SCAN+rVV10, with Löwdin's projections of the states", "program": "our DFT code", "known_error": "In our tests on 61 crystals, our DFT code and VASP agreed within 0.05 eV on a centre and 1 point on a share nine times in ten, but another choice of orbitals often changes a share by 10 to 60% of itself, and typically moves a centre by 0.1 eV, or by 0.3 for an early metal's d and 0.7 for a metal's p."}, "notes": ["Our DFT code projects the states on free atoms' orbitals, made orthogonal by Löwdin's method, and our own script averages over energy, so counts and shares are approximate.", "A shell's centre is the mean energy of the middle 80% of its filled states, over all its element's atoms, and its marks are the means around their 10% and 90% points. Its count includes its share of the bonds, so a formally empty shell has one too.", "Energies are from the valence-band top, and states are counted down to −12 eV, or −17 for La 5d and Br 4p. A shell may have gaps between its marks, so its centre is a mean and needn't be a level. Weight in a distant band can pull a mark far out, and the centre too.", "The shares of the highest filled and the lowest empty state are means over any states that are degenerate with them. Those within 0.3 eV can differ, since a flatter band nearby can outweigh that state.", "The rest of the states lies in shells that aren't named, such as most elements' outer s, or in no orbital, as between the atoms. Most metals' empty p shells aren't projected on, so their neighbours' counts and shares take in part of that weight.", "The d shell of La is wide enough to take in part of the neighbours' states, so its weight in the filled states can be too high.", "The f shell of La is empty in the free atom, so its count is mixed in from other states, and its weight in the filled states depends much on the projection.", "r²SCAN puts the empty f levels of La too low, so their share of the lowest empty states can be too high.", "These states are calculated without spin–orbit coupling, which would split Br 4p.", "The remaining notes are on the crystal's structure and ground state.", "r²SCAN+rVV10 puts Cu's and Ag's filled d levels too high, so such a compound's gap is typically 1 to 2 eV too narrow, and can close."], "structure": {"cell": {"a": 7.049, "c": 19.056}, "sites": [["Li", "3a", 0, 0, 0], ["Li", "3a", 0, 0, 0.4969], ["Ag", "3a", 0, 0, 0.2038], ["La", "3a", 0, 0, 0.694], ["Br", "9b", 0.0041, 0.6366, 0.257], ["Br", "9b", 0.0106, 0.3786, 0.7597]], "relaxed_in": "r²SCAN+rVV10", "starting_structure": "a calculated one from the Alexandria database"}, "values": {"filled_shells": {"Ag 4d": {"electrons_per_atom": 9.9, "centre_eV": -1.71, "lower_mark_eV": -3.0, "upper_mark_eV": -0.3}, "La 5d": {"electrons_per_atom": 1.6, "centre_eV": null, "lower_mark_eV": null, "upper_mark_eV": -1.1}, "La 4f": {"electrons_per_atom": 0.2, "centre_eV": -1.4, "lower_mark_eV": -2.7, "upper_mark_eV": -0.3}, "Br 4p": {"electrons_per_atom": 5.5, "centre_eV": -1.95, "lower_mark_eV": -3.2, "upper_mark_eV": -0.7}}, "shares_within_0.3_eV_of_the_valence_band_top_percent": {"Br 4p": 57, "Ag 4d": 39, "La 5d": 2, "La 4f": 1, "the rest": 2}, "shares_within_0.3_eV_of_the_conduction_band_bottom_percent": {"La 4f": 95, "La 5d": 2, "Br 4p": 1, "the rest": 2}, "shares_of_the_highest_filled_state_percent": {"Br 4p": 62, "Ag 4d": 36, "La 4f": 1, "the rest": 1}, "shares_of_the_lowest_empty_state_percent": {"La 4f": 93, "La 5d": 1, "the rest": 5}}, "ground_state": {"method": "r²SCAN+rVV10", "program": "our DFT code", "energy_above_hull_meV_per_atom": 60, "magnetic_order": "none"}, "notes_on_the_results": {"notes": ["Part of La 5d lies far down, among the s bands, which pull its lower mark down to −13.5 eV, and can pull its centre too, which comes out at −3.47 eV, so neither is given as a value."]}, "run_times": {"this_property": ["Our DFT code, r²SCAN+rVV10 single point with density of states (10 atoms, 5×5×5 k-mesh, 10×10×10 k-mesh for the density of states): 45 s on 16 vCPUs (Intel Xeon)."]}}